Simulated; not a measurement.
{"fragment": "CH3CH(CH3)O", "formula": "C3H7O", "face": "Ru(0001)", "about": "Part of a network of reactions for the thermal atomic layer deposition of Ru on itself. The slab was cut from the crystal at rev-vdW-DF2's lattice (a = 2.711, c = 4.276 Å), and is 6.4 Å thick, with its lowest 50% of atoms held. In rev-vdW-DF2's tests of this slab with Cl, CO and an adatom, a finer k-mesh than the energies' moved an energy of adsorption by up to 0.01 eV (0.5%), a wider cell (where the site was the same) by 0.01 eV (0.6%), and more held layers by 0.07 eV (3.3%), where the percentages are of those energies' mean size.", "method": "Plane-wave PAW DFT. rev-vdW-DF2 made the structures and vibrations, from starts that learned potentials proposed, and r²SCAN+rVV10, optB88-vdW and RPBE are single points on those structures. optB88-vdW is close kin to rev-vdW-DF2, so their agreement shows little, and RPBE has no dispersion, so it binds large fragments too weakly. A star marks what is adsorbed. Each fragment is alone in its cell on a clean face, where a film that grows is crowded and rough. Energies are electronic, with no zero-point energy unless they say so. The slab is Ru64, with its lowest 32 atoms held, in a cell of 1.02 nm² by 25 Å, with a dipole correction. Its k-mesh is 2×2 shifted for structures and 3×3 shifted for energies, which are extrapolated from a Gaussian smearing of 0.2 eV. Each energy had a search for lower electronic states. rev-vdW-DF2's also tested for a magnet, and the other methods have spin only where it found one. Free molecules and solids were relaxed in rev-vdW-DF2 too, in cells and meshes of their own, and each method has one cutoff for them and the slab. Atoms count as bonded within 1.22 times the sum of their covalent radii plus 0.1 Å, and hollows of different stacking aren't told apart. Wavenumbers are with the slab held still, so by the reduced mass the stretch of a bond to one of its atoms is too low, by up to about half where that atom is much the lighter.", "search": "The learned potential PET-MAD relaxed 112 starts, which were made by docking it at random sites. It then tried 64 changes to the lowest. Another learned potential relaxed 144 more starts. DFT relaxed 5 of the proposed structures.", "known_errors": ["Against 9 binding energies of H, O and small molecules on Ru, Rh and Ir, derived from measurements, the mean absolute error was 0.33 eV (29% of the mean size) in rev-vdW-DF2, 0.49 (43%) in r²SCAN+rVV10, 0.33 (29%) in optB88-vdW and 0.29 (25%) in RPBE. In rev-vdW-DF2, all of them were too strong. RPBE's error is mostly that of NH₃ and two alkanes, which it binds too weakly or not at all. In rev-vdW-DF2, 7 differences between them of over 0.2 eV (0.61 on average) were 25% off, and 100% had the right sign. So rev-vdW-DF2 missed our pass mark (0.2 eV and 25%, with differences under 50% off and 85% right in sign). Trends between faces are barely tested. No measured case had a halogen, a precursor or a large ligand, or was on Mo or a compound.", "A random 75 early fragments were searched again, about three times as hard and from another seed. In rev-vdW-DF2 that found a state over 0.1 eV lower (3% of a mean formation energy) in 6 of them, by at most 0.8 eV. The larger ones among them had had about 50 to 65 starts on PET-MAD, where later ones have 112."], "formation_energy_eV": {"reaction": "3 CH4(g) + H2O(g) → CH3CH(CH3)O* + 3.5 H2(g)", "rev-vdW-DF2": 1.05, "r²SCAN+rVV10": 1.11, "optB88-vdW": 0.96, "RPBE": 2.53, "range": "1.57 eV, 111% of their mean size (0.15 eV without RPBE)", "signs": "agree"}, "in_rev-vdW-DF2": {"bonded": "O to 3 Ru", "bonds_to_the_slab_Å": {"O11–Ru(s)": [2.15, 2.15, 2.15]}, "own_bonds_Å": {"C1–C5": 1.52, "C5–C7": 1.52, "C5–O11": 1.47}, "bader_charge_e": -0.46, "bader_charges_e": {"C1": 0.02, "C5": 0.43, "C7": 0.02, "O11": -1.0}, "work_function_eV": {"clean": 5.3, "with_it": 4.5}, "d_band_centre_of_the_bonded_atoms_when_clean_eV": -1.46, "largest_move_of_a_slab_atom_Å": 0.05, "wavenumbers_cm-1": "46 56 69 185 198 224 241 304 385 488 518 784 878 908 916 1066 1119 1149 1286 1312 1346 1361 1420 1423 1432 1446 2922 2925 2930 2996 2999 3011 3016", "structure_Å": "C1 0.00 0.00 3.44; H2 0.94 -0.48 3.12; H3 -0.03 1.02 3.04; H4 -0.01 0.06 4.54; C5 -1.19 -0.80 2.96; H6 -2.14 -0.29 3.23; C7 -1.20 -2.24 3.43; H8 -2.06 -2.78 3.02; H9 -0.28 -2.75 3.12; H10 -1.26 -2.27 4.53; O11 -1.19 -0.80 1.49; Ru(s) -2.55 -1.58 0.03; Ru(s) 0.18 -1.58 0.03; Ru(s) -1.19 0.78 0.03"}, "run_times": ["a search for a fragment's poses with the learned potential PET-MAD (75 atoms): 521 s on 16 vCPUs (AMD EPYC).", "relaxations with a learned potential, and not DFT (75 atoms): 37 s on one shared H100.", "rev-vdW-DF2 relaxation of a slab, 6 runs (64 to 75 atoms): 29 to 451 s each on 16 vCPUs (AMD EPYC, Intel Xeon).", "rev-vdW-DF2 single point on a slab, with a search for lower electronic states, 3 runs (64 to 75 atoms): 18 to 321 s each on 16 vCPUs (AMD EPYC).", "r²SCAN+rVV10 single point on a slab, with a search for lower electronic states, 2 runs (64 to 75 atoms): 115 to 197 s each on 16 vCPUs (AMD EPYC).", "optB88-vdW single point on a slab, with a search for lower electronic states, 2 runs (64 to 75 atoms): 35 to 74 s each on 16 vCPUs (AMD EPYC).", "RPBE single point on a slab, with a search for lower electronic states, 2 runs (64 to 75 atoms): 31 to 62 s each on 16 vCPUs (AMD EPYC).", "rev-vdW-DF2 force constants of an adsorbate by finite differences in the DFT code, 2 runs (75 atoms): 534 to 915 s each on 16 vCPUs (AMD EPYC)."]}